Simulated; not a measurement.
{"formula": "RbMnInI4", "space_group": "P2_1/m", "property": "magnetic ground state among collinear orders", "method": {"name": "r²SCAN+U+rVV10 (U = 1.7 eV on Mn)", "program": "dft", "known_error": "On oxides and halides with a U in our tests, it told rightly whether a magnet has a net moment or is an antiferromagnet in 158 of 184, missed measured ordered moments by 0.3 μB on average, and gave an order to 10 of 11 that really have none. Its competing phases and elements may have used any of our builds. Put on one zero, their energies agreed within 0.13 meV per atom in nine of ten, but about one magnetic run in fifty ended in another state."}, "notes": ["The moments are spins alone, and a site's is that within a sphere whose radius is about 0.4 of its atom's shortest bond.", "The values with spin–orbit coupling rest on a further run, with no atom moved and the spins started along c. All the others leave it out.", "In our tests on five chlorides and bromides, the gap in r²SCAN with a U was up to 1.5 eV too narrow."], "caution": "Some of these results are doubtful; see the notes after them.", "values": {"magnetic_order": "antiferromagnetic", "kind_of_order_is_decided_in_this_method": true, "net_moment_μB_per_formula_unit": 0.0, "site_moments_μB": {"Mn": [4.48, -4.48]}, "with_spin_orbit": {"sizes_of_spin_moments_μB": {"Mn": 4.48}}, "without_it_on_the_same_k_points": {"sizes_of_spin_moments_μB": {"Mn": 4.48}}, "list_of_orders": [{"order": "spins opposed in half of the Mn–Mn pairs at 6.35 Å, half at 6.89 Å and half at 7.38 Å", "energy_meV_per_magnetic_atom": -1.3}, {"order": "the ground state's order (spins opposed in all of the Mn–Mn pairs at 6.35 Å, all at 6.89 Å and all at 7.38 Å)", "energy_meV_per_magnetic_atom": -1.1}, {"order": "spins opposed in none of the Mn–Mn pairs at 6.35 Å, none at 6.89 Å and all at 7.38 Å", "energy_meV_per_magnetic_atom": -1.0}, {"order": "spins opposed in all of the Mn–Mn pairs at 6.35 Å, none at 6.89 Å and none at 7.38 Å", "energy_meV_per_magnetic_atom": -0.9}, {"order": "parallel spins", "energy_meV_per_magnetic_atom": 0}]}, "structure": {"cell": {"a": 7.808, "b": 8.002, "c": 9.773, "beta": 108.66}, "sites": [["Rb", "2e", 0.2092, 0.25, 0.0446], ["Mn", "2e", 0.7767, 0.25, 0.2113], ["In", "2e", 0.2548, 0.25, 0.565], ["I", "2e", 0.5697, 0.25, 0.3842], ["I", "2e", 0.6112, 0.25, 0.9219], ["I", "4f", 0.0183, 0.5062, 0.2827]], "relaxed_in": "r²SCAN+U+rVV10 (U = 1.7 eV on Mn)", "starting_structure": "a calculated one from the Alexandria database"}, "ground_state": {"method": "r²SCAN+U+rVV10", "program": "dft", "energy_above_hull_meV_per_atom": 34}, "notes_on_the_results": {"notes": ["By their coarse meshes of k-points, the list's energies can be several meV off.", "Spins are opposed in all of the Mn–Mn pairs at 6.35 Å and in all at 6.89 Å. The spins form alternating (010) layers, 4.0 Å apart. With its spins parallel, the net moment is 5.00 μB per formula unit, which counts the spin outside the spheres too.", "This is the lowest state found from nine collinear starts. The list's distances and energies, per Mn, are from rougher runs with fewer k-points, on the structure relaxed from parallel spins. With the full k-points, and relaxed only where that promised a gain, this state lies 1.1 meV per Mn below parallel spins. Relaxing this order promised next to no gain, so its structure is the one to which the parallel start relaxed. The order that is lowest in the list has no final run to set against this one, so the pattern of the opposed spins is in doubt. The list leaves out further states, from −0.8 up."]}}